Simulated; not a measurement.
{"formula": "AgZnGaSe3", "space_group": "Cm", "property": "band gap", "method": {"name": "HSE06, without phonons or spin–orbit coupling, but for the values that name the coupling", "program": "dft", "known_error": "In our tests on 80 compounds of Cu or Ag, HSE06 missed the measured gap by 0.35 eV on average, and was usually too narrow."}, "notes": ["Coordinates of k are in the reciprocal axes of the conventional cell."], "values": {"band_gap_eV": 1.14, "gap_type": "indirect", "valence_top_at": "zone-boundary point k = (1, 0, 0)", "conduction_bottom_at": "Γ", "least_direct_gap_eV": 1.18, "least_direct_gap_at": "Γ", "band_gap_with_spin_orbit_eV": 1.14}, "structure": {"cell": {"a": 13.525, "b": 3.983, "c": 5.901, "beta": 116.05}, "sites": [["Ag", "2a", 0, 0, 0], ["Zn", "2a", 0.3319, 0, 0.346], ["Ga", "2a", 0.6632, 0, 0.6591], ["Se", "2a", 0.1751, 0, 0.9172], ["Se", "2a", 0.497, 0, 0.2872], ["Se", "2a", 0.8209, 0, 0.5714]], "relaxed_in": "r²SCAN+rVV10", "starting_structure": "a calculated one, made by putting other elements into a structure from the Materials Project or the Crystallography Open Database and relaxing it with the learned potential PET-OMat"}, "ground_state": {"method": "r²SCAN+rVV10", "program": "dft", "energy_above_hull_meV_per_atom": 20, "band_gap_eV": 0.55, "magnetic_order": "none"}, "notes_on_the_results": {"notes": ["Spin–orbit coupling doesn't change the gap in r²SCAN on this structure, and so is taken not to change HSE06's."]}, "run_times": {"this_property": ["HSE06 single point with band energies (6 atoms, 135 k-points, bands at 1 k-point): 2.2 min on 16 vCPUs (Intel Xeon).", "r²SCAN single point, 2 runs (6 atoms): 5 s (64 k-points) and 18 s (315 k-points) on 4 vCPUs (AMD EPYC).", "r²SCAN single point with band energies (6 atoms, 160 k-points, bands at 283 k-points): 13 s on 16 vCPUs (AMD EPYC).", "r²SCAN single point with band energies (6 atoms, 160 k-points, bands at 10 k-points): 10 s on 4 vCPUs (AMD EPYC).", "r²SCAN+SOC single point with band energies (6 atoms, 120 k-points, with a search for the band edges): 86 s on 16 vCPUs (AMD EPYC).", "Together these used 64 vCPU-minutes.", "Of these, the runs added for a study of the band edges with spin–orbit coupling used 29 vCPU-minutes."]}}